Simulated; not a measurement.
{"material": "amorphous La₂O₃", "defect": "Gd in place of La", "method": "These results are calculated by density functional theory, in the hybrid HSE06 unless a key names another functional. The film is modelled by 6 periodic cells, with no surface, which were chosen from 9 for a low energy and a wide gap. First the learned potential PET-MAD-S 1.6 quenched them from the melt at about 400 K/ps, with springs to keep hot anions from pairing. r²SCAN then aged each by keeping whichever of over 100 local disturbances lowered it, and r²SCAN+rVV10 relaxed it to zero stress. Plain r²SCAN then relaxed its atoms once more. Each site is a random La atom of a cell. The film only relaxes about the defect, and isn't melted or annealed with it, so an impurity that was there during growth may be bonded otherwise. Our plane-wave PAW DFT code relaxed each charge at fixed volume and spin, first in r²SCAN (500 eV) from distorted starts and from the neighbouring charges' structures, and then in HSE06 (450 eV) from the best of those, at Γ. Spin–orbit coupling and zero-point motion are left out. Charged cells have Kumagai and Oba's correction, and vertical levels that of Gake et al., both in our own code, with the film's dielectric constants from perturbation theory in r²SCAN, at Γ in one to three of its cells.", "known_error": "In our tests, mostly on vacancies, H and main-group guests in oxides and nitrides, a site's thermodynamic level in HSE06 moved by 0.05 eV in VASP at the same structures (root mean square), by 0.2 in a cell four times as large, and by 0.2 with 60% more starts, which moved a mean of six sites by 0.1. Most hardly moved, and a few by 1 eV or more. Those starts moved HSE06's vertical levels by 0.4 eV, and formation energies in both HSE06 and r²SCAN by 0.2, apart from two sites in Si₃N₄. Where we compared them, HSE06's gaps of such cells lay from about 1.5 eV under measured ones (SiO₂ and AlN) to about 1 over (Nb₂O₅), so whether a level near an edge is in a real film's gap isn't settled.", "check_against_measurements": "In HSE06, eleven vertical levels in amorphous oxides were 0.9 eV from measured absorption, photoemission and detrapping energies (root mean square), which misses our bar of 0.6, though an absorption also has the attraction that these leave out. The error in a change was 1.2 eV, against 2.1 for predicting none. HSE06's thermodynamic levels in two silicate glasses failed against redox potentials in melts: under 80% of pairs were in order, and changes were worse than predicting none. A melt compensates each charge and these cells don't, and the errors follow the defect's charge, by about 1 eV for each unit.", "warnings": ["Where a relaxed state has an unpaired hole on the film's anions, its spin was only tried parallel to the 4f shell's."], "definitions": "A level is the Fermi level at which two relaxed charges are equal in energy, whatever barrier lies between them. A vertical level keeps the atoms of its first charge, and has no attraction between electron and hole. Each method's edges are its own highest filled and lowest empty levels of the same cell with nothing added. They can be tail states, and they and the film's own traps can lie on the miscoordinated atoms that a fast quench leaves. U is the level at which a charge gains an electron less that at which it loses one. It is given only at sites where every carrier is on or beside the defect, and the spin on the Gd changes in both steps with no bond between anions made or broken, so its mean needn't be the difference of the mean levels. A carrier counts as spread if under about half of it lies in a sphere of 15 atoms' volume. So small a cell can't hold a shallow, hydrogen-like state. A state with no unpaired electron is spin-restricted. Each method has its own state of each charge, which is the lowest that it found, except that one with a spread carrier has to be 0.7 eV lower to count, and one with a carrier trapped elsewhere 0.5 eV. Charges that weren't tried can be lower, as the film itself can trap further carriers. A bond is any contact within 0.45 Å of the covalent radii's sum that no third atom bridges at over 80°. Formation energies have the Fermi level at the method's own valence edge, and exchange atoms with hcp Gd and double hcp La. They leave out what the glass itself gained, where undoing the defect shows a gain. If the Gd held all the change, its formal valence would be the charge plus 3. An atom's spin or share is that in its Voronoi cell.", "charges_tried": ["+1", "0", "−1"], "site": "2 of 6", "place_angstrom": [2.68, 2.66, 10.33], "bonds_of_the_La_that_was_there_in_r2scan": "O at 2.25, O at 2.31, O at 2.31, O at 2.40, O at 2.53 Å", "the_host_cells_atoms_by_number_of_bonds_in_r2scan": {"La": {"5": 3, "6": 22, "7": 17}, "O": {"3": 2, "4": 45, "5": 16}}, "structure_before_relaxing_made_from_the_r2scan_host": {"lattice_angstrom": [[12.335, 0.01, 0.877], [-0.002, 11.913, -0.196], [0.878, -0.191, 12.396]], "positions_angstrom": {"La1": [11.72, 5.11, 2.46], "La2": [-0.55, 11.29, 6.89], "La3": [0.9, 1.71, 1.1], "La4": [11.91, 8.24, 10.0], "La5": [2.47, 1.95, 6.88], "La6": [9.35, 4.81, 5.57], "La7": [5.28, 7.83, 4.28], "La8": [2.35, 6.82, 10.93], "La9": [1.89, 8.21, 2.51], "La10": [5.73, 7.85, 12.79], "La11": [8.53, 6.84, 8.87], "La12": [2.26, 8.27, 6.53], "La13": [7.99, 1.18, 5.45], "La14": [11.58, 1.24, 11.37], "La15": [8.39, 9.95, 6.96], "La16": [6.01, 4.24, 5.28], "La17": [12.45, 4.73, 8.74], "La18": [10.78, 10.87, 4.15], "La19": [6.68, 4.96, 1.93], "La20": [8.9, 7.6, 3.57], "La21": [12.09, 2.6, 5.4], "La22": [7.6, 1.67, 12.26], "La23": [9.28, 2.29, 2.24], "La24": [8.81, 10.61, 10.52], "La25": [4.78, 1.64, 3.23], "La26": [5.71, 0.94, 9.25], "La27": [4.99, 11.0, 5.89], "La28": [4.18, 5.23, 8.03], "La29": [11.47, 10.15, 0.89], "La30": [1.86, 11.37, 3.78], "La31": [7.36, 10.86, 2.18], "La32": [6.46, 4.61, 10.71], "La33": [4.02, 11.33, 0.02], "La34": [5.31, 8.68, 8.92], "La35": [8.42, 8.11, 0.33], "La36": [2.36, 10.85, 9.66], "La37": [3.16, 4.82, 1.18], "La38": [10.42, 4.86, 11.69], "La39": [9.26, 2.66, 8.71], "La40": [11.43, 7.8, 6.16], "La41": [2.6, 4.99, 4.57], "O42": [13.7, 0.99, 9.83], "O43": [10.68, 9.62, 11.58], "O44": [9.04, 0.3, 3.48], "O45": [5.75, 0.48, 1.49], "O46": [4.12, 3.51, 6.28], "O47": [9.9, 0.02, 6.37], "O48": [3.83, 12.54, 10.68], "O49": [4.22, 10.81, 8.15], "O50": [10.41, 9.34, 8.23], "O51": [6.82, 8.51, 2.63], "O52": [7.16, 2.91, 3.63], "O53": [9.44, 6.22, 1.58], "O54": [1.07, 9.84, 7.94], "O55": [4.53, 5.93, 11.65], "O56": [6.68, -0.18, 10.95], "O57": [13.6, 3.72, 6.82], "O58": [6.92, 11.98, 7.09], "O59": [12.28, 0.83, 3.84], "O60": [8.77, 4.7, 9.81], "O61": [4.46, 9.42, 14.0], "O62": [2.85, 0.79, 2.04], "O63": [1.49, 7.08, 4.57], "O64": [8.97, 3.46, 13.06], "O65": [13.6, 8.9, 11.7], "O66": [9.36, 6.72, 6.78], "O67": [0.82, 0.82, 5.74], "O68": [2.44, 3.52, 12.39], "O69": [7.61, 9.08, 9.07], "O70": [3.99, 6.8, 2.36], "O71": [4.2, 6.32, 5.82], "O72": [7.81, 3.28, 6.62], "O73": [9.55, 9.46, 2.18], "O74": [2.21, 4.11, 8.59], "O75": [9.97, 7.04, 10.69], "O76": [10.15, 0.45, 9.63], "O77": [0.04, 12.14, -0.8], "O78": [4.74, 3.26, 9.47], "O79": [6.17, 6.3, 8.95], "O80": [8.75, 0.69, 0.34], "O81": [6.63, 6.41, 0.06], "O82": [4.5, 4.07, 3.35], "O83": [7.11, 6.02, 4.21], "O84": [11.06, 3.02, 0.91], "O85": [7.36, 2.37, 10.06], "O86": [0.24, 6.95, 7.19], "O87": [5.2, 3.7, 0.49], "O88": [6.73, 9.67, 0.01], "O89": [1.15, 6.62, 0.94], "O90": [3.41, 9.48, 4.81], "O91": [10.41, 3.51, 3.92], "O92": [3.61, 9.33, -1.38], "O93": [6.29, -0.03, 4.3], "O94": [11.18, 3.22, 10.17], "O95": [3.25, 7.37, 8.6], "O96": [12.62, 5.98, 11.01], "O97": [12.51, -1.95, 6.03], "O98": [9.59, 9.13, 5.15], "O99": [1.11, 3.88, 2.87], "O100": [6.24, 9.04, 6.2], "O101": [10.73, 3.74, 7.1], "O102": [12.7, 9.93, 2.89], "O103": [10.87, 6.38, 4.28], "O104": [3.54, 0.73, 5.07], "Gd105": [2.68, 2.66, 10.33]}}, "gap_in_hse06_ev": 4.82, "gap_in_r2scan_ev": 3.8, "levels": [{"charges": "+1/0", "above_valence_edge_in_hse06_ev": 0.38, "below_conduction_edge_in_hse06_ev": 4.44, "above_valence_edge_in_r2scan_ev": -0.2, "notes_on_hse06": ["Here the spin changes on the atoms beside the Gd, and hardly on the Gd itself."]}, {"charges": "0/−1", "above_valence_edge_in_hse06_ev": 3.83, "below_conduction_edge_in_hse06_ev": 0.99, "above_valence_edge_in_r2scan_ev": 3.21, "notes_on_hse06": ["Here a carrier lies mainly on the film's atoms beyond the defect's first neighbours at charge −1, in a trap that the film has anyway or that the defect made."]}], "vertical_levels": [{"from_charge": "+1", "to_charge": "0", "above_valence_edge_in_hse06_ev": 2.09, "below_conduction_edge_in_hse06_ev": 2.73}], "states_in_hse06": [{"charge": "+1", "unpaired_electrons": 8, "carriers": "on or beside the defect", "lowest_of_the_charges_tried_at_fermi_levels": "below 0.38 eV", "formation_energy_in_r2scan_ev": -0.03, "correction_included_in_hse06_ev": 0.05, "bonds_of_the_added_Gd": "O at 2.13, O at 2.25, O at 2.27, O at 2.30, O at 2.31 Å", "atoms_with_most_spin": [{"atom": "Gd105", "spin": 6.99}, {"atom": "O78", "spin": 0.53, "from_the_added_atom_angstrom": 2.3, "bonds": "Gd at 2.30, La at 2.57, La at 2.60, La at 2.66 Å"}, {"atom": "O85", "spin": 0.42, "from_the_added_atom_angstrom": 4.2, "bonds": "La at 2.37, La at 2.43, La at 2.46, La at 2.52 Å"}], "other_minima": [{"uncorrected_energy_over_this_in_hse06_ev": -0.36, "unpaired_electrons": 8, "carriers": "some trapped elsewhere in the film"}, {"uncorrected_energy_over_this_in_hse06_ev": -0.08, "unpaired_electrons": 8, "carriers": "some trapped elsewhere in the film"}], "unpaired_electrons_tried_in_either_method": [8], "starts": {"HSE06": 3, "r²SCAN": 11}, "largest_force_ev_per_angstrom": 0.037, "relaxed_positions_of_atoms_that_moved_over_0.15_angstrom": {"La17": [12.57, 4.73, 8.85], "La26": [5.75, 0.71, 9.19], "La32": [6.48, 4.75, 10.79], "O42": [13.89, 1.13, 9.95], "O56": [6.83, -0.14, 10.91], "O68": [2.59, 3.3, 12.25], "O74": [2.38, 4.08, 8.74], "O78": [4.96, 3.15, 9.41], "O85": [7.09, 2.5, 9.98], "Gd105": [2.92, 2.54, 10.29]}}, {"charge": "0", "unpaired_electrons": 7, "carriers": "on or beside the defect", "lowest_of_the_charges_tried_at_fermi_levels": "above 0.38 eV and below 3.83 eV", "formation_energy_in_r2scan_ev": -0.23, "bonds_of_the_added_Gd": "O at 2.14, O at 2.19, O at 2.26, O at 2.31, O at 2.35 Å", "atoms_with_most_spin": [{"atom": "Gd105", "spin": 6.99}], "unpaired_electrons_tried_in_either_method": [7], "starts": {"HSE06": 2, "r²SCAN": 13}, "largest_force_ev_per_angstrom": 0.027, "relaxed_positions_of_atoms_that_moved_over_0.15_angstrom": {"O42": [13.87, 1.11, 9.91], "O68": [2.57, 3.34, 12.25], "Gd105": [2.87, 2.6, 10.26]}}, {"charge": "−1", "unpaired_electrons": 8, "carriers": "some trapped elsewhere in the film", "lowest_of_the_charges_tried_at_fermi_levels": "above 3.83 eV", "formation_energy_in_r2scan_ev": 2.98, "correction_included_in_hse06_ev": 0.04, "bonds_of_the_added_Gd": "O at 2.17, O at 2.25, O at 2.34, O at 2.36, O at 2.44 Å", "atoms_with_most_spin": [{"atom": "Gd105", "spin": 7.26}, {"atom": "La32", "spin": 0.12, "from_the_added_atom_angstrom": 4.8, "bonds": "O at 2.33, O at 2.40, O at 2.41, O at 2.44, O at 2.53, O at 2.55 Å"}, {"atom": "La26", "spin": 0.11, "from_the_added_atom_angstrom": 3.8, "bonds": "O at 2.26, O at 2.28, O at 2.35, O at 2.37, O at 2.75 Å"}, {"atom": "La28", "spin": 0.11, "from_the_added_atom_angstrom": 4.0, "bonds": "O at 2.31, O at 2.38, O at 2.40, O at 2.41, O at 2.44 Å"}], "other_minima": [{"uncorrected_energy_over_this_in_hse06_ev": 0.16, "unpaired_electrons": 8}], "unpaired_electrons_tried_in_either_method": [8], "starts": {"HSE06": 2, "r²SCAN": 15}, "largest_force_ev_per_angstrom": 0.032, "relaxed_positions_of_atoms_that_moved_over_0.15_angstrom": {"La5": [2.7, 1.94, 6.95], "La8": [2.34, 6.97, 10.98], "La10": [5.74, 7.84, 12.94], "La12": [2.35, 8.32, 6.66], "La14": [11.38, 1.28, 11.36], "La17": [12.67, 4.74, 8.83], "La19": [6.93, 4.94, 1.96], "La21": [12.23, 2.66, 5.51], "La22": [7.37, 1.72, 12.21], "La23": [9.42, 2.21, 2.12], "La24": [8.59, 10.69, 10.55], "La26": [5.93, 1.27, 8.83], "La27": [5.04, 10.85, 5.83], "La28": [4.22, 5.12, 8.13], "La29": [11.33, 10.3, 0.83], "La30": [1.85, 11.39, 3.93], "La31": [7.32, 10.97, 2.05], "La32": [6.65, 4.81, 10.85], "La33": [3.81, 11.3, 0.06], "La34": [5.31, 8.49, 9.11], "La36": [2.48, 10.78, 9.45], "La37": [3.11, 4.79, 1.02], "La39": [9.34, 2.85, 8.73], "La41": [2.55, 5.15, 4.4], "O42": [13.28, 0.75, 10.29], "O43": [10.58, 9.74, 11.51], "O45": [5.59, 0.46, 1.42], "O46": [4.85, 3.07, 7.05], "O48": [2.84, 12.19, 11.49], "O49": [3.99, 9.81, 7.76], "O51": [6.7, 8.36, 2.48], "O53": [9.19, 6.23, 1.64], "O56": [6.43, 0.0, 10.77], "O57": [13.89, 3.84, 6.86], "O58": [6.94, 11.87, 6.96], "O59": [12.41, 0.81, 4.13], "O62": [2.81, 0.69, 2.21], "O64": [8.98, 3.37, 12.94], "O65": [13.53, 9.03, 11.64], "O67": [0.85, 0.88, 5.96], "O68": [2.59, 3.22, 12.29], "O70": [3.87, 6.71, 2.43], "O71": [4.32, 5.99, 5.88], "O72": [7.98, 3.2, 6.62], "O74": [2.37, 3.76, 8.74], "O76": [9.97, 0.55, 9.64], "O77": [-1.07, 12.58, 0.07], "O78": [3.69, 0.83, 8.81], "O80": [8.3, 0.57, 0.38], "O82": [4.39, 3.89, 3.66], "O84": [10.92, 3.59, 0.91], "O85": [7.28, 2.64, 10.01], "O87": [5.23, 3.83, 0.62], "O90": [3.52, 9.35, 4.8], "O92": [3.46, 9.33, -1.38], "O95": [3.21, 7.13, 8.67], "O100": [6.56, 9.05, 5.68], "O101": [10.89, 3.82, 7.14], "Gd105": [2.63, 2.22, 10.36]}}]}